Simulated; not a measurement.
{"formula": "Ba2Pt4Sn3As", "space_group": "P-4m2", "property": "relaxed structure and formation energy", "method": {"name": "r²SCAN", "program": "our DFT code", "known_error": "On alloys and other crystals with few anions or none in our tests, it missed measured formation enthalpies by 0.05 eV per atom and volumes by 1.5% on average. Its competing phases and elements may have used any of our builds. Put on one zero, their energies agreed within 0.13 meV per atom in nine of ten, but about one magnetic run in fifty ended in another state."}, "notes": ["A learned potential took the relaxation's first steps, and DFT finished it. No distortion of lower symmetry was looked for, except any that an order of spins or orbitals brings, so the crystal may be unstable against one.", "The values with spin–orbit coupling rest on a further run, with no atom moved. All the others leave it out. In our tests on six compounds, our DFT code and VASP differed by 0.01 eV per atom on average in the coupling's effect on the formation energy.", "The hull is built from a list of measured and predicted phases of these elements, in the same method. Most of those were relaxed by a learned potential and then loosely by DFT, which in a few left the potential's cell as it was.", "In our tests the cohesive energies of 22 transition metals missed by 0.4 eV per atom on average, and a compound carries its elements' errors in proportion.", "The states at the Fermi level are averaged over about 0.1 eV.", "A label such as Pt1 counts that element's sites, in the structure's order.", "Our list of phases has no other structure of this formula, so none was compared.", "r²SCAN puts grey tin, the reference for Sn, about 0.1 eV per atom too far below white tin, the metal (against the real difference in Mehl et al., arXiv:2010.07168). So a metal's formation energy can be about 0.1 eV too high for each Sn atom, as our fit to measured intermetallics also finds, with a wide scatter. That changes its energy above the hull only where elemental Sn is a competing phase."], "values": {"formation_energy_eV_per_atom": -0.834, "energy_above_hull_meV_per_atom": 69, "cohesive_energy_eV_per_atom": 4.78, "band_gap_eV": 0.0, "states_at_fermi_level_per_eV_per_atom": 0.5, "unenhanced_sommerfeld_coefficient_mJ_per_K2_per_mol_of_atoms": 1.19, "density_g_per_cm3": 10.44, "volume_Å3_per_atom": 23.65, "magnetic_order": "none", "formation_energy_with_spin_orbit_eV_per_atom": -0.805, "band_gap_with_spin_orbit_eV": 0.0, "states_at_fermi_level_with_spin_orbit_per_eV_per_atom": 0.52, "dimensions_of_bonding": 3, "is_polar": false, "nearest_neighbours_Å": {"Pt–As": 2.67, "Pt–Sn": 2.67, "Ba–Sn": 3.49}, "neighbours": {"Ba": "6 Sn (2 at 3.49 and 4 at 3.64 Å), 2 As at 3.49 Å and 9 Pt (4 at 3.57, 4 at 3.63 and 1 at 3.76 Å) [1 more Sn at 3.93 Å]", "Pt1 and Pt2": "4 Sn at 2.70 Å, 4 Pt at 3.37 Å and 4 Ba at 3.57 Å", "Pt3": "3 Sn (2 at 2.67 and 1 at 2.74 Å), 2 As at 2.67 Å and 5 Ba (4 at 3.63 and 1 at 3.76 Å)", "Sn1": "4 Pt at 2.67 Å and 4 Ba at 3.49 Å", "Sn2": "5 Pt (4 at 2.70 and 1 at 2.74 Å) and 4 Ba at 3.64 Å [1 more Ba at 3.93 Å]", "As": "4 Pt at 2.67 Å and 4 Ba at 3.49 Å [distorted AsPt₄Ba₄ triangular dodecahedron]"}, "lowest_mixture_of_other_formulas": [{"formula": "BaPt2Sn2", "space_group": "P2_1/m", "share_of_atoms": 0.5, "formation_energy_eV_per_atom": -0.869, "structure_is_from": "OQMD"}, {"formula": "BaPtAs", "space_group": "P2_13", "share_of_atoms": 0.3, "formation_energy_eV_per_atom": -1.157, "structure_is_from": "the Materials Project"}, {"formula": "PtSn", "space_group": "P6_3/mmc", "share_of_atoms": 0.2, "formation_energy_eV_per_atom": -0.607, "structure_is_from": "the Materials Project"}], "energy_above_that_mixture_meV_per_atom": 69}, "structure": {"cell": {"a": 4.761, "c": 10.431}, "sites": [["Ba", "2g", 0, 0.5, 0.255], ["Pt", "1a", 0, 0, 0], ["Pt", "1b", 0.5, 0.5, 0], ["Pt", "2g", 0, 0.5, 0.6156], ["Sn", "1c", 0.5, 0.5, 0.5], ["Sn", "2g", 0, 0.5, 0.8785], ["As", "1d", 0, 0, 0.5]], "relaxed_in": "r²SCAN", "before_relaxation": {"source": "a calculated one from the Alexandria database", "space_group": "P-4m2", "cell": {"a": 4.778, "c": 10.585}, "sites": [["Ba", "2g", 0, 0.5, 0.2531], ["Pt", "1a", 0, 0, 0], ["Pt", "1b", 0.5, 0.5, 0], ["Pt", "2g", 0, 0.5, 0.6178], ["Sn", "1c", 0.5, 0.5, 0.5], ["Sn", "2g", 0, 0.5, 0.8777], ["As", "1d", 0, 0, 0.5]]}}, "notes_on_the_results": {"notes": ["The formation energy is relative to bcc Ba, fcc Pt, grey Sn and black As (not its usual form).", "No lower state came from starting with parallel spins."]}, "run_times": {"relaxation_and_ground_state": ["The learned potential PET-MAD, first guess at the structure, which DFT may not use (10 atoms): 11 s on 4 vCPUs (AMD EPYC).", "Our DFT code, r²SCAN single point, 5 runs (10 atoms): from 16 s (128 k-points, light settings) to 38 s (384 k-points) on 4 vCPUs (Intel Xeon), summing to 2.3 min.", "Our DFT code, r²SCAN relaxation (10 atoms, 192 k-points, 5 steps): 23 s on 16 vCPUs (Intel Xeon).", "Our DFT code, r²SCAN single point with band energies (10 atoms, 192 k-points, bands at 121 k-points): 45 s on 16 vCPUs (Intel Xeon).", "Our DFT code, r²SCAN single point with density of states (10 atoms, 72 k-points, 576-point k-mesh for the density of states): 37 s on 4 vCPUs (Intel Xeon).", "Our DFT code, r²SCAN+SOC single point with density of states (10 atoms, 72 k-points, 576-point k-mesh for the density of states): 74 s on 16 vCPUs (Intel Xeon).", "Together these used 50 vCPU-minutes."]}}